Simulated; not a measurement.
{"formula": "Cs2MoSCl5", "space_group": "I4mm", "property": "refractive index and optical absorption", "method": {"name": "r²SCAN+U+rVV10 by independent particles, moved to HSE06's gap, without excitons, local fields, phonons or spin–orbit coupling", "program": "dft", "known_error": "We have no test on magnets, and in our tests on 54 other crystals with direct gaps over 1.2 eV, it missed the refractive index measured below the gap by 3% on average."}, "notes": ["In a magnet one shift for all transitions is crude, and those within an ion's own shell, which colour many such crystals, are missing.", "The onsets share the error of HSE06's gap. In our one test on a magnet of a 4d or 5d metal HSE06's gap was about 2 eV wider than the measured one, and in 44 magnetic insulators of 3d metals it missed by 0.7 eV on average.", "The remaining notes are on the crystal's structure and ground state.", "r²SCAN+U+rVV10 can choose the wrong magnetic order, or give one to a crystal that really has none."], "caution": "Some of these results are doubtful; see the notes after them.", "structure": {"cell": {"a": 7.353, "c": 9.721}, "sites": [["Cs", "4b", 0, 0.5, 0], ["Mo", "2a", 0, 0, 0.2266], ["S", "2a", 0, 0, 0.0054], ["Cl", "2a", 0, 0, 0.4844], ["Cl", "8c", 0.2326, 0.2326, 0.25]], "relaxed_in": "r²SCAN+U+rVV10 (U = 2.7 eV on Mo)", "starting_structure": "a calculated one from the Alexandria database"}, "values": {"refractive_index_at_long_wavelengths": 2.03, "electronic_permittivity": 4.1, "refractive_index_at_589_nm": 2.23, "refractive_index_at_589_nm_by_polarisation": {"across c": 2.03, "along c": 2.6}, "birefringence_at_long_wavelengths": 0.326, "birefringence_at_589_nm": 0.579, "abbe_number": null, "onset_of_direct_absorption_at_1_per_μm_eV": 2.33, "onset_above_band_gap_eV": 0.14, "onset_of_direct_absorption_at_10_per_μm_eV": 2.71, "direct_absorption_at_589_nm_per_μm": 0, "efficiency_of_an_ideal_solar_cell_0.5_μm_thick_by_direct_absorption_percent": 14.7}, "ground_state": {"method": "r²SCAN+U+rVV10", "program": "dft", "energy_above_hull_meV_per_atom": 121, "magnetic_order": "antiferromagnetic", "kind_of_order_is_decided_in_this_method": false}, "notes_on_the_results": {"notes": ["Every transition is moved up by 0.55 eV, which makes the least direct gap 2.19 eV, as in HSE06. That is also its band gap, to within 0.02 eV.", "The transition across r²SCAN+U+rVV10's least direct gap is forbidden or nearly so: its Kane energy 2|p|²/m is under 0.01 eV. The first transition at that point whose mean Kane energy is 1 eV or more lies 1.77 eV higher.", "Some polarisation reaches 1 per μm at 2.31 eV, and at 2.49 eV all of them do, a spread of 0.19 eV. By axis, it is first reached at 2.46 eV across c and 2.31 eV along c.", "Up to 9 eV, the mean ε₂, smoothed by 0.1 eV, has 7 peaks, of which the lowest in energy and the most prominent are 3.8 at 2.9 eV, 2.1 at 4.5 eV, 3.2 at 6.0 eV and 2.7 at 6.9 eV.", "The mean index rises by 0.4029 from 656 to 486 nm, for an Abbe number of 3.1, which doesn't count, since the crystal absorbs at or near those wavelengths.", "Sunlight (AM1.5G) offers 10.9 mA/cm² above the band gap of 2.18 eV, of which a film 500 nm thick on a mirror, with no reflection at its front, absorbs 8.5. With only the radiative loss of a perfect absorber with that gap, a film's efficiency would be 14.7%.", "The order of its spins splits polarisations that the given structure makes alike, so the spread of the onsets is unsure, and the birefringence may owe something to that order.", "The remaining notes are on the crystal's structure and ground state.", "The magnetic order is undecided, since the lowest states are too close to rank with confidence.", "The gap depends on the order: in r²SCAN+U+rVV10 and on the same k-points, another state, with a net moment of 1.0 μB per formula unit, has a gap that is 0.16 eV narrower.", "The gap in r²SCAN+U+rVV10 may be too narrow, but a U on Mo or W can also open a gap in a crystal that is really a metal."]}, "run_times": {"this_property": ["HSE06 single point with band energies (18 atoms, 16 k-points, bands at 3 k-points, spin-polarised): 53 s on 16 vCPUs (Intel Xeon).", "r²SCAN+U+rVV10 single point with independent-particle optics (18 atoms, 72 k-points, 36-point k-mesh for the optics, 176 bands, k·p interpolation between the k-points, spin-polarised): 2.3 min on 16 vCPUs (Intel Xeon).", "r²SCAN+U+rVV10 single point with independent-particle optics (18 atoms, 72 k-points, 1 k-point for the optics, 44 empty bands, spin-polarised): 1.8 min on 16 vCPUs (Intel Xeon).", "Together these used 79 vCPU-minutes."]}}